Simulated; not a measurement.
{"formula": "AgCSO3F3", "space_group": "R-3", "property": "Seebeck coefficient against doping and temperature", "of": {"carriers": "holes"}, "method": {"name": "Boltzmann equation at a constant relaxation time, on HSE06's bands with spin–orbit coupling, as our own script fitted them to its levels and r²SCAN's", "program": "The DFT code and BoltzTraP2 26.3.1", "known_error": "In our only tests with gaps over 1 eV in r²SCAN, on three oxides and TiCoSb, whose gaps reach 2.2 eV, it fell short of all 14 measured coefficients, typically by a third. Our checks add no k-points between the lines that a note describes, so a value can occasionally be off by several times what they show, above all where many bands cross near an edge, as in a supercell."}, "notes": ["Each mass is that of one parabolic band with as many holes and the same conductivity or Seebeck coefficient.", "While one sign of carrier conducts, the coefficient depends on how the relaxation time changes with energy, and not on its length. The second set of values has scattering in proportion to the density of states, which in doped crystals missed measurements by more, nearly always falling short, and sometimes had the wrong sign.", "The highest power factor is sought among the dopings of 10¹⁷ to 10²¹ per cm³ that give the coefficient the carriers' own sign, and leave the Fermi level within 0.5 eV of the gap.", "Doping only moves the Fermi level in the static crystal's bands, which is crude at 10²¹ per cm³. Phonon drag and polarons are left out, and whether the crystal can be so doped or so heated isn't calculated.", "The remaining notes are on the crystal's structure and ground state.", "r²SCAN+rVV10 puts Cu's and Ag's filled d levels too high, so such a compound's gap is typically 0.8 to 1.5 eV too narrow, and can close."], "caution": "Some of these results are doubtful; see the notes after them.", "values": {"net_doping_per_cm3": [1e+18, 1e+19, 1e+20, 1e+21], "seebeck_coefficient_microvolt_per_K": {"300 K": [680, 482, 284, 98], "600 K": [737, 539, 340, 142], "900 K": [762, 564, 365, 164]}, "seebeck_coefficient_with_scattering_by_density_of_states_microvolt_per_K": {"300 K": [665, 466, 268, 84], "600 K": [734, 536, 338, 148], "900 K": [766, 567, 369, 171]}, "seebeck_coefficient_by_axis_microvolt_per_K": {"a": {"300 K": [680, 482, 284, 98], "600 K": [737, 539, 340, 142], "900 K": [762, 564, 365, 164]}, "c": {"300 K": [null, null, null, null], "600 K": [null, null, null, null], "900 K": [null, null, null, null]}}, "conductivity_over_relaxation_time_1e18_per_ohm_m_s": {"300 K": [0.0098, 0.098, 0.97, 8.8], "600 K": [0.0084, 0.084, 0.83, 7.6], "900 K": [0.0071, 0.071, 0.71, 6.5]}, "conductivity_over_relaxation_time_by_axis_1e18_per_ohm_m_s": {"a": {"300 K": [0.015, 0.15, 1.5, 13], "600 K": [0.013, 0.13, 1.2, 11], "900 K": [0.011, 0.11, 1.1, 9.7]}, "c": {"300 K": [null, null, null, null], "600 K": [null, null, null, null], "900 K": [null, null, null, null]}}, "fermi_level_below_the_valence_band_top_eV": {"300 K": [-0.15, -0.09, -0.03, 0.06], "600 K": [-0.35, -0.23, -0.11, 0.04], "900 K": [-0.56, -0.38, -0.2, 0.01]}, "conductivity_mass_in_electron_masses": {"300 K": [2.9, 2.9, 2.9, 3.2], "600 K": [3.4, 3.4, 3.4, 3.7], "900 K": [3.9, 3.9, 4.0, 4.4]}, "seebeck_mass_in_electron_masses": {"300 K": [4.3, 4.2, 4.2, 3.5], "600 K": [3.3, 3.3, 3.3, 2.8], "900 K": [2.7, 2.7, 2.6, 2.3]}, "highest_power_factor_over_relaxation_time_1e10_W_per_m_K2_s": {"300 K": 11, "600 K": 16, "900 K": 18}, "doping_at_that_power_factor_per_cm3": {"300 K": 4e+20, "600 K": 6e+20, "900 K": 7e+20}, "seebeck_coefficient_at_that_power_factor_microvolt_per_K": {"300 K": 171, "600 K": 185, "900 K": 191}, "gap_of_these_bands_eV": 4.7}, "structure": {"cell": {"a": 5.147, "c": 32.538}, "sites": [["Ag", "6c", 0, 0, 0.1654], ["C", "6c", 0, 0, 0.3831], ["S", "6c", 0, 0, 0.4399], ["O", "18f", 0.0072, 0.2784, 0.451], ["F", "18f", 0.0277, 0.2562, 0.6304]], "relaxed_in": "r²SCAN+rVV10", "starting_structure": "a measured one from the Crystallography Open Database"}, "ground_state": {"method": "r²SCAN+rVV10", "program": "dft", "energy_above_hull_meV_per_atom": 127, "magnetic_order": "none"}, "notes_on_the_results": {"notes": ["The bands are r²SCAN's, corrected by a fit to HSE06's own levels at 34 k-points. Near the edges the fit misses a point that is left out of it by about 2 meV, on average.", "The bands have a gap of 4.70 eV.", "Within 0.3 eV of their top, the valence bands have maxima at a point near k = (0.33, 0.33, 0.39) (2 valleys). Here k is in the reciprocal axes of the conventional cell. Valleys with a barrier of under 15 meV between them count as one. Where two bands cross, the interpolation can make the crossing look like a valley.", "The sums count the calculated bands' states within 1.2 eV of the band edges, with BoltzTraP2's limit on the Fermi function's argument (fd._FD_XMAX) set to 60. For the second set, our script finds the mean squared velocity at each energy in bins of 0.005 meV, on up to eight randomly shifted k-meshes.", "BoltzTraP2 interpolated the bands from 249 k-points that symmetry leaves distinct, and misses further points near the edges by about 1 meV. The crystal's lattice planes lie up to 10.8 Å apart, so each k-point near a band edge was put on a line of 16 across the zone, at right angles to those planes. As a check, the sums were repeated with lines of half as many, and with a Fourier series that is smoother from one line to the next, each time with other random shifts. That changes the given tables of Seebeck coefficients and conductivities by 5% or less, with a coefficient's size taken as at least 86 μV/K and at most 500. Any that it changes by over 5%, or doesn't give, is null, as is an axis's coefficient wherever its conductivity is. So is any mass or power factor that rests on one, or itself changes by over 10%, or whose best doping isn't settled. The values along an axis are null wherever it conducts under 2% as well as the best, since the fit's errors of a few meV can exceed the bands' own dispersion along it.", "The values without an axis are for grains of all orientations side by side. It can conduct under 5% as well along c as it does at best, so the coefficient there is of little use.", "The remaining notes are on the crystal's structure and ground state.", "Its volume ends 6% smaller than in the measured structure from which it began. The calculation leaves out thermal and zero-point expansion."]}, "run_times": {"this_property": ["r²SCAN single point, 2 runs (18 atoms): 7 s (49 k-points) and 15 s (196 k-points) on 4 vCPUs (Intel Xeon 6975P-C).", "r²SCAN single point with band energies, 3 runs (18 atoms, 49 k-points): from 9 s (bands at 18 k-points) to 10 s (bands at 15 k-points) on 4 vCPUs (Intel Xeon), summing to 29 s.", "r²SCAN+SOC single point with band energies, 3 runs (18 atoms, 49 k-points): from 10 s (bands at 4 k-points) to 37 s (bands at 102 k-points) on 16 vCPUs (AMD EPYC), summing to 66 s.", "Gaussian-process model of a hybrid's correction to the bands, 3 runs: 1 to 2 s each on 4 vCPUs (AMD EPYC), summing to 5 s.", "HSE06+SOC single point with band energies, 2 runs (18 atoms, 16 k-points, light settings): 2.1 min (bands at 12 k-points) and 2.5 min (bands at 18 k-points) on 16 vCPUs (AMD EPYC).", "r²SCAN+SOC single point with band energies, 2 runs (18 atoms, 49 k-points, bands at 79 k-points): 32 to 79 s each on 16 vCPUs (Intel Xeon).", "BoltzTraP2, band interpolation and Boltzmann transport, 3 runs (18 atoms, 8 bands): from 13 s (125 irreducible k-points) to 18 s (249 irreducible k-points) on 4 vCPUs (AMD EPYC), summing to 49 s.", "BoltzTraP2, band interpolation and search for valleys (18 atoms, 8 bands, 97 irreducible k-points): 4 s on 4 vCPUs (AMD EPYC).", "Together these used 2.1 vCPU-hours."]}}